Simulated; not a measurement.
{"formula": "Ba2Cu3O4Br2", "space_group": "I4/mmm", "property": "relaxed structure and formation energy", "method": {"name": "r²SCAN", "program": "dft", "known_error": "On oxides and halides in our tests, it missed measured formation enthalpies by 0.07 eV per atom and volumes by 1% on average. Its competing phases and elements may have used one too. Put on one zero, their energies agreed within 0.13 meV per atom in nine of ten, but about one magnetic run in fifty ended in another state."}, "notes": ["A learned potential took the relaxation's first steps, and DFT finished it. No distortion of lower symmetry was looked for, except any that an order of spins or orbitals brings, so the crystal may be unstable against one.", "The hull is built from a list of measured and predicted phases of these elements, in the same method. Most of those were relaxed by a learned potential and then loosely by DFT, which in a few left the potential's cell as it was.", "In our tests the cohesive energies of 22 transition metals missed by 0.4 eV per atom on average, and a compound carries its elements' errors in proportion.", "A label such as Cu1 counts that element's sites, in the structure's order.", "The formation energy is relative to bcc Ba, fcc Cu, O₂ molecules and solid Br₂.", "Our list of phases has no other structure of this formula, so none was compared.", "Without a U, r²SCAN can turn an insulating oxide or halide with moments into a metal.", "r²SCAN can give a metal moments that are too large, or that the real one lacks, and can choose the wrong order."], "caution": "Some of these results are doubtful; see the notes after them.", "values": {"formation_energy_eV_per_atom": -1.666, "energy_above_hull_meV_per_atom": 1, "cohesive_energy_eV_per_atom": 4.37, "band_gap_eV": 0.0, "states_at_fermi_level_per_eV_per_atom": 0.12, "unenhanced_sommerfeld_coefficient_mJ_per_K2_per_mol_of_atoms": 0.29, "density_g_per_cm3": 5.03, "volume_Å3_per_atom": 20.68, "magnetic_order": "ferrimagnetic", "kind_of_order_is_decided_in_this_method": false, "net_moment_μB_per_formula_unit": 0.95, "dimensions_of_bonding": 3, "is_polar": false, "nearest_neighbours_Å": {"Cu–O": 1.93, "Ba–O": 2.77, "Ba–Br": 3.29}, "neighbours": {"Ba": "4 O at 2.77 Å and 4 Br at 3.29 Å [distorted BaO₄Br₄ square antiprism]", "Cu1": "4 O at 1.93 Å [CuO₄ square]", "Cu2": "4 O at 1.95 Å [CuO₄ square]", "O": "3 Cu (1 at 1.93 and 2 at 1.95 Å) and 2 Ba at 2.77 Å", "Br": "4 Ba at 3.29 Å"}, "shortest_distances_of_other_pairs_Å": {"Cu–Cu": 2.76, "Ba–Cu": 3.37, "Ba–Ba": 3.88}, "lowest_mixture_of_other_formulas": [{"formula": "CuO", "space_group": "C2/c", "share_of_atoms": 0.424, "formation_energy_eV_per_atom": -0.771, "structure_is_from": "the Materials Project"}, {"formula": "Ba4OBr6", "space_group": "P6_3mc", "share_of_atoms": 0.333, "formation_energy_eV_per_atom": -2.667, "structure_is_from": "the Materials Project"}, {"formula": "BaCuO2", "space_group": "Cmcm", "share_of_atoms": 0.242, "formation_energy_eV_per_atom": -1.864, "structure_is_from": "the Materials Project"}], "energy_above_that_mixture_meV_per_atom": 1}, "measured": ["Measured at an unlisted temperature: a = 5.540 Å and c = 14.559 Å (Kipka and Müller-Buschbaum, Zeitschrift für anorganische und allgemeine Chemie, 1976; COD 2002310). The relaxed volume is 1.9% larger. In the measured cell, the relaxed fractional coordinates put every atom within 0.08 Å of its measured place.", "Measured: volume 20.31 Å³/atom (diffraction)."], "structure": {"cell": {"a": 5.519, "c": 14.942}, "sites": [["Ba", "4e", 0, 0, 0.3701], ["Cu", "2a", 0, 0, 0], ["Cu", "4c", 0, 0.5, 0], ["O", "8h", 0.2469, 0.2469, 0], ["Br", "4d", 0, 0.5, 0.25]], "relaxed_in": "r²SCAN", "before_relaxation": {"source": "a measured one from the Crystallography Open Database", "space_group": "I4/mmm", "cell": {"a": 5.54, "c": 14.559}, "sites": [["Ba", "4e", 0, 0, 0.365], ["Cu", "2a", 0, 0, 0], ["Cu", "4c", 0, 0.5, 0], ["O", "8h", 0.25, 0.25, 0], ["Br", "4d", 0, 0.5, 0.25]]}}, "notes_on_the_results": {"notes": ["The states at the Fermi level are averaged over about 0.1 eV. Its bands overlap so little that this average may be what gives it most of them, so they and the Sommerfeld coefficient are only rough.", "The relaxed crystal is itself among the listed phases, one from the Materials Project, and the Materials Project or the COD lists a sample in its space group.", "The magnetic order is undecided, since the lowest states are too close to rank with confidence.", "It has no gap, as the valence and conduction bands overlap, by at least 0.19 eV."]}, "run_times": {"relaxation_and_ground_state": ["r²SCAN single point, 11 runs (11 atoms): from 10 s (147 k-points, light settings) to 42 s (147 k-points, spin-polarised, light settings) on 4 vCPUs (AMD EPYC), summing to 3.6 min.", "r²SCAN single point, 8 runs (spin-polarised): from 11 s (22 atoms, 72 k-points, light settings) to 23 s (22 atoms, 196 k-points) on 16 vCPUs (AMD EPYC), summing to 2.1 min.", "r²SCAN relaxation, 3 runs (spin-polarised): from 13 s (11 atoms, 200 k-points, 5 steps) to 39 s (11 atoms, 200 k-points, 6 steps) on 16 vCPUs, summing to 73 s.", "r²SCAN single point with band energies, 3 runs (11 atoms, 392 k-points, spin-polarised): from 13 s (bands at 17 k-points) to 27 s (bands at 169 k-points) on 16 vCPUs (AMD EPYC), summing to 56 s.", "Together these used 83 vCPU-minutes."]}}